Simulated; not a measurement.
{"formula": "V6CoPt", "space_group": "Pm-3", "property": "relaxed structure and formation energy", "method": {"name": "r²SCAN", "program": "dft", "known_error": "On magnetic metals in our tests, it missed measured formation enthalpies by 0.08 eV per atom and volumes by 2% on average. Its competing phases and elements may have used one too. Put on one zero, their energies agreed within 0.13 meV per atom in nine of ten, but about one magnetic run in fifty ended in another state."}, "notes": ["A learned potential took the relaxation's first steps, and DFT finished it. No distortion of lower symmetry was looked for, except any that an order of spins or orbitals brings, so the crystal may be unstable against one.", "The values with spin–orbit coupling rest on a further run, with no atom moved and the spins started along c. All the others leave it out.", "The hull is built from a list of measured and predicted phases of these elements, in the same method. Most of those were relaxed by a learned potential and then loosely by DFT, which in a few left the potential's cell as it was.", "In our tests the cohesive energies of 22 transition metals missed by 0.4 eV per atom on average, and a compound carries its elements' errors in proportion.", "The states at the Fermi level are averaged over about 0.1 eV.", "The formation energy is relative to bcc V, ferromagnetic fcc Co (lower in r²SCAN than its usual form) and fcc Pt.", "Our list of phases has no other structure of this formula, so none was compared.", "r²SCAN puts the magnetic metals Cr, Fe and Co too low in energy beside many of their compounds, so one that has been made can seem unstable, most of all where that element is among its competing phases. In our tests, the formation energies of CoSb, Co₂P, Zr₂Co, HfCo₂, FeGe, FeSi and Cr₃Si lay about 0.1 to 0.2 eV per atom above measured ones, but those of Pt's alloys with Cr or Fe (CrPt₃, FePt, FePt₃ and Fe₃Pt) lay about as far below.", "r²SCAN can give a metal moments that are too large, or that the real one lacks, and can choose the wrong order."], "caution": "Some of these results are doubtful; see the notes after them.", "values": {"formation_energy_eV_per_atom": -0.312, "energy_above_hull_meV_per_atom": 20, "cohesive_energy_eV_per_atom": 5.12, "band_gap_eV": 0.0, "states_at_fermi_level_per_eV_per_atom": 0.87, "unenhanced_sommerfeld_coefficient_mJ_per_K2_per_mol_of_atoms": 2.06, "density_g_per_cm3": 8.89, "volume_Å3_per_atom": 13.06, "magnetic_order": "ferromagnetic", "kind_of_order_is_decided_in_this_method": false, "net_moment_μB_per_formula_unit": 0.81, "formation_energy_with_spin_orbit_eV_per_atom": -0.319, "band_gap_with_spin_orbit_eV": 0.0, "states_at_fermi_level_with_spin_orbit_per_eV_per_atom": 0.87, "dimensions_of_bonding": 3, "is_polar": false, "nearest_neighbours_Å": {"V–V": 2.3, "V–Co": 2.62, "V–Pt": 2.65}, "neighbours": {"V": "10 V (1 at 2.30, 1 at 2.41 and 8 at 2.88 Å), 2 Co at 2.62 Å and 2 Pt at 2.65 Å", "Co": "12 V at 2.62 Å [icosahedron]", "Pt": "12 V at 2.65 Å [icosahedron]"}, "lowest_mixture_of_other_formulas": [{"formula": "V13Pt3", "space_group": "Fm-3", "share_of_atoms": 0.667, "formation_energy_eV_per_atom": -0.419, "structure_is_from": "our own calculations"}, {"formula": "VCo", "space_group": "Pm-3m", "share_of_atoms": 0.167, "formation_energy_eV_per_atom": -0.155, "structure_is_from": "the Materials Project"}, {"formula": "V3Co", "space_group": "Pm-3n", "share_of_atoms": 0.167, "formation_energy_eV_per_atom": -0.16, "structure_is_from": "the Materials Project"}], "energy_above_that_mixture_meV_per_atom": 20}, "structure": {"cell": {"a": 4.71}, "sites": [["V", "6f", 0.244, 0, 0.5], ["Co", "1a", 0, 0, 0], ["Pt", "1b", 0.5, 0.5, 0.5]], "relaxed_in": "r²SCAN", "before_relaxation": {"source": "a calculated one from the Open Quantum Materials Database", "space_group": "Pm-3", "cell": {"a": 4.711}, "sites": [["V", "6f", 0.2417, 0, 0.5], ["Co", "1a", 0, 0, 0], ["Pt", "1b", 0.5, 0.5, 0.5]]}}, "notes_on_the_results": {"notes": ["The relaxed crystal is itself among the listed phases, one from OQMD.", "The magnetic order is undecided, since the lowest states are too close to rank with confidence."]}, "run_times": {"relaxation_and_ground_state": ["The learned potential PET-OMat, first guess at the structure, which DFT may not use (8 atoms): 9 s on 4 vCPUs (Intel Xeon).", "r²SCAN single point, 10 runs (8 atoms): from 7 s (5×5×5 k-mesh, spin-polarised) to 54 s (432 k-points, spin-polarised, light settings) on 4 vCPUs (AMD EPYC), summing to 4.1 min.", "r²SCAN single point, 6 runs (spin-polarised): from 15 s (16 atoms, 6×6×6 k-mesh, light settings) to 87 s (32 atoms, 128 k-points, light settings) on 16 vCPUs (AMD EPYC), summing to 3.7 min.", "r²SCAN relaxation, 2 runs (432 k-points, spin-polarised, 4 steps): 17 s (8 atoms) and 50 s (16 atoms) on 16 vCPUs (AMD EPYC).", "r²SCAN single point with band energies (8 atoms, 864 k-points, bands at 121 k-points, spin-polarised): 20 s on 16 vCPUs (AMD EPYC).", "r²SCAN single point with density of states (8 atoms, 250 k-points, 2,000-point k-mesh for the density of states, spin-polarised): 9 s on 16 vCPUs (AMD EPYC).", "r²SCAN+SOC single point with density of states (8 atoms, 250 k-points, 2,000-point k-mesh for the density of states): 2.8 min on 16 vCPUs (AMD EPYC).", "Together these used 2.4 vCPU-hours."]}}